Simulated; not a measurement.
{"formula": "AgPtO2", "space_group": "P2/m", "property": "point defect", "of": {"defect": "S on O's site", "site": ["O", "2n", 0.4119, 0.5, 0.769]}, "method": {"name": "HSE06 supercell at one k-point, with the atoms held where r²SCAN left them after a search in PBEsol, and corrected for its size", "program": "VASP 6.6.1, with our DFT code for the band gap and the permittivities, and pydefect 0.10.1 for the correction"}, "notes": ["VASP then ran HSE06 on one of the defect's structures and on the perfect cell, with the atoms held. Those are the states that were stable in r²SCAN or might become so, and the hybrid hasn't tested any other charge. The valence-band top is the perfect cell's highest level, moved by r²SCAN's step from its k-point to the true top, and the gap of 1.7 eV is HSE06's by our DFT code. These values leave out spin–orbit coupling, which hardly changes the ground state's gap.", "An electron that might trap itself beside it wasn't sought. Only the nearest neighbours are listed, so longer bonds may be left out.", "The remaining notes are on the crystal's structure and ground state.", "r²SCAN puts Cu's and Ag's filled d levels too high, so such a compound's gap is typically 0.8 to 1.5 eV too narrow, and can close."], "caution": "The crystal's structure or ground state is in some doubt; see the notes after the results.", "structure": {"cell": {"a": 6.244, "b": 3.091, "c": 6.358, "beta": 117.71}, "sites": [["Ag", "1a", 0, 0, 0], ["Ag", "1c", 0, 0, 0.5], ["Pt", "1d", 0.5, 0, 0], ["Pt", "1h", 0.5, 0.5, 0.5], ["O", "2m", 0.2666, 0, 0.3667], ["O", "2n", 0.4119, 0.5, 0.769]], "relaxed_in": "r²SCAN", "starting_structure": "a calculated one from the Materials Project"}, "values": {"host_band_gap_eV": 1.66, "stable_charges": [0], "transition_levels": []}, "ground_state": {"method": "r²SCAN", "program": "our DFT code", "energy_above_hull_meV_per_atom": 23, "magnetic_order": "none"}, "notes_on_the_results": {"notes": ["Charges from +2 to −2 were calculated, in a supercell of 72 atoms whose images lie 10.8 Å apart. There, at one mean-value k-point, away from Γ, VASP relaxed 16 defect structures with PBEsol, and then, with r²SCAN, the best at each charge that the defect held. A relaxation stops, often at its first step in the second functional, once it is predicted to gain under 4 meV more in the first or 8 meV in the second, and that gain is counted. One that runs out of steps may have up to 50 meV left. The size correction (after Kumagai and Oba) uses a static permittivity of 12.5 to 16.0 by axis. Of two sites it is on the one that is lowest at a charge of 0, by 0.24 eV in PBEsol. Its other charges were started only there, and on another site its levels may differ.", "The defect is neutral at every Fermi level, with no level found in the gap. No positive state was found to be stable in the gap. No negative state was found to be stable in the gap.", "Counting from the valence-band top, the study from r²SCAN's energies, in the same gap, has no level in the gap.", "At a charge of 0, it has 3 Pt at 2.21 to 2.25 Å, where O had 3 Pt at 2.02 Å, and lies 0.4 Å off the site.", "The remaining notes are on the crystal's structure and ground state.", "Learned potentials relaxed some other structures of this formula and put them higher, and DFT didn't calculate them, so one may still be lower."], "on_the_method": {"known_error": "This sort of defect wasn't checked systematically, but donors' levels deeper than 0.1 eV were 0.3 eV from measured ones on average, and anion vacancies' 0.5 eV."}}, "run_times": {"this_property": ["Our DFT code, r²SCAN single point (8 atoms, 96 k-points): 9 s on 4 vCPUs (Intel Xeon Platinum 8488C).", "Our DFT code, HSE06 single point with band energies (8 atoms, 150 k-points, bands at 5 k-points): 88 s on 16 vCPUs (AMD EPYC).", "Our DFT code, r²SCAN single point with band energies (8 atoms, 192 k-points, bands at 4 k-points): 9 s on 4 vCPUs (Intel Xeon).", "Our DFT code, r²SCAN DFPT Γ-point phonons, permittivity and Born charges with their ground state (8 atoms, 200 k-points, further k-points of its own for the field's response): 5 s on one H100 GPU.", "pydefect, finite-size charge corrections, 12 runs: 2 s each on 4 vCPUs (AMD EPYC), summing to 24 s.", "Its runs, timed or not, include those on the perfect crystal, and the semilocal search for the defect's structures."]}}